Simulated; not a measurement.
{"formula": "YRu2Ga3", "space_group": "Cmcm", "property": "relaxed structure and formation energy", "method": {"name": "r²SCAN", "program": "dft", "known_error": "On alloys and other crystals with few anions or none in our tests, it missed measured formation enthalpies by 0.05 eV per atom and volumes by 1.5% on average. Its competing phases and elements may have used any of our builds. Put on one zero, their energies agreed within 0.13 meV per atom in nine of ten, but about one magnetic run in fifty ended in another state."}, "notes": ["A learned potential took the relaxation's first steps, and DFT finished it. No distortion of lower symmetry was looked for, except any that an order of spins or orbitals brings, so the crystal may be unstable against one.", "The hull is built from a list of measured and predicted phases of these elements, in the same method. Most of those were relaxed by a learned potential and then loosely by DFT, which in a few left the potential's cell as it was.", "In our tests the cohesive energies of 22 transition metals missed by 0.4 eV per atom on average, and a compound carries its elements' errors in proportion.", "The states at the Fermi level are averaged over about 0.1 eV.", "A label such as Ga1 counts that element's sites, in the structure's order.", "The formation energy is relative to hcp Y (ferromagnetic in r²SCAN, unlike the real metal; the moments lower that metal by about 40 meV per Y atom), hcp Ru and α-Ga.", "Our list of phases has no other structure of this formula, so none was compared."], "values": {"formation_energy_eV_per_atom": -0.521, "energy_above_hull_meV_per_atom": 43, "cohesive_energy_eV_per_atom": 4.73, "band_gap_eV": 0.0, "states_at_fermi_level_per_eV_per_atom": 0.53, "unenhanced_sommerfeld_coefficient_mJ_per_K2_per_mol_of_atoms": 1.26, "density_g_per_cm3": 8.01, "volume_Å3_per_atom": 17.28, "magnetic_order": "none", "dimensions_of_bonding": 3, "is_polar": false, "nearest_neighbours_Å": {"Ru–Ga": 2.46, "Y–Ga": 2.94}, "neighbours": {"Y": "9 Ga at 2.94 to 3.37 Å, 4 Ru at 3.18 Å and 2 Y at 3.64 Å", "Ru": "6 Ga (2 at 2.46, 2 at 2.49 and 2 at 2.62 Å), 2 Ru at 2.89 Å and 2 Y at 3.18 Å", "Ga1": "4 Ru at 2.49 Å, 4 Ga (2 at 2.56 and 2 at 2.90 Å) and 1 Y at 2.94 Å", "Ga2": "4 Ru (2 at 2.46 and 2 at 2.62 Å), 1 Ga at 2.56 Å and 4 Y (1 at 3.19, 1 at 3.27 and 2 at 3.37 Å) [3 more Ga at 3.23 Å]"}, "lowest_mixture_of_other_formulas": [{"formula": "Y2Ru5Ga9", "space_group": "I4/mmm", "share_of_atoms": 0.762, "formation_energy_eV_per_atom": -0.569, "structure_is_by_analogy": true}, {"formula": "YRuGa", "space_group": "Pnma", "share_of_atoms": 0.214, "formation_energy_eV_per_atom": -0.606, "structure_is_from": "OQMD"}, {"formula": "Ru", "share_of_atoms": 0.024}], "energy_above_that_mixture_meV_per_atom": 43}, "structure": {"cell": {"a": 9.259, "b": 7.761, "c": 5.773}, "sites": [["Y", "4c", 0, 0.1426, 0.25], ["Ru", "8e", 0.2812, 0, 0], ["Ga", "4c", 0, 0.521, 0.25], ["Ga", "8g", 0.1747, 0.7763, 0.25]], "relaxed_in": "r²SCAN", "before_relaxation": {"source": "a calculated one from the Alexandria database", "space_group": "Cmcm", "cell": {"a": 9.257, "b": 7.876, "c": 5.824}, "sites": [["Y", "4c", 0, 0.1392, 0.25], ["Ru", "8e", 0.2785, 0, 0], ["Ga", "4c", 0, 0.5145, 0.25], ["Ga", "8g", 0.1739, 0.7745, 0.25]]}}, "notes_on_the_results": {"notes": ["The relaxed crystal is itself among the listed phases, one from Alexandria.", "No lower state came from starting with parallel or opposed spins."]}, "run_times": {"relaxation_and_ground_state": ["The learned potential PET-MAD, first guess at the structure, which DFT may not use (12 atoms): 12 s on 4 vCPUs (AMD EPYC).", "r²SCAN single point, 9 runs (12 atoms): from 13 s (160 k-points, light settings) to 34 s (150 k-points, spin-polarised, light settings) on 4 vCPUs (AMD EPYC), summing to 3.2 min.", "r²SCAN single point, 4 runs: from 10 s (12 atoms, 448 k-points) to 28 s (24 atoms, 96 k-points, spin-polarised, light settings) on 16 vCPUs (AMD EPYC), summing to 67 s.", "r²SCAN relaxation (12 atoms, 192 k-points, 5 steps): 12 s on 16 vCPUs (AMD EPYC).", "r²SCAN single point with band energies (12 atoms, 200 k-points, bands at 197 k-points): 16 s on 16 vCPUs (AMD EPYC).", "Together these used 39 vCPU-minutes."]}}